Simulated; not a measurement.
{"material": "CdI₂-type ZnBr₂ on ZrS₂, parallel", "series": ["One layer on ZrS₂, parallel, on a common lattice: the upper layer changes", "CdI₂-type ZnBr₂ on one layer, parallel, on a common lattice: the lower layer changes"], "method": "Plane-wave PAW DFT in VASP, with static nuclei and a dipole correction, for a free-standing stack. It's relaxed in r²SCAN+rVV10 at 480 eV and 12×12 k-points, and again in each of rev-vdW-DF2, optB86b-vdW and LDA, on that method's own lattice. The layers are strained to one lattice, at which their tensions cancel, so there is no moiré. HSE06-D3(BJ) gives single points on the r²SCAN+rVV10 structures, at 350 eV and 9×9 k-points. Levels are generalised Kohn–Sham ones, on the mesh and the lines of symmetry, or for HSE06 on its mesh and at the main method's edges and valleys. Spin–orbit coupling is left out unless it's named, and starts with spin were tried in r²SCAN+rVV10. Each layer's type of structure is assumed, and it may never have been made in that form. The whole upper layer is shifted along the cell's long diagonal, and at each shift only its mean place in the plane is held. Each stacking keeps its symmetry, which in the hollows is threefold. Barriers and stresses are read from a Fourier series through those energies and slopes. Real bilayers switch by moving their walls, so the barrier gives no coercive field. The FFT grids are set by hand, so that compared runs share them, and VASP warns wherever one is under its accurate size.", "definitions": "In the eclipsed stacking the facing anions lie over each other, and the hollow ones are a third and two thirds of the cell's long diagonal from it. A stacking's letters are its planes' sites from the bottom, with capitals for the anions and a space between layers. Two layers are parallel if the sites run the same way from the first plane of each to its second. The binding energy is against the layers alone on the same lattice, per area of one interface, and a spacing is between the facing planes of atoms. The potential's step is the electrostatic potential in the vacuum above less that below, and so is positive where the dipole points up. An electron's vacuum level is that much higher below than above. The polarisation is the dipole per area, which is ε₀ times the step. The moved electrons are those that cross the middle of a gap as the layers are put together.", "known_errors": ["Against measurements, r²SCAN+rVV10's mean absolute error, as a share of their mean, is 16% for the steps of BN's and four dichalcogenides' parallel stacks of 2 to 6 layers (chiefly Wang et al., arXiv:2108.07659, and Cao et al., arXiv:2407.20303; 14 values, mostly too low; 18% in changes between like cases, with 13 of 16 the right way; mark met); 2.8% for a BN bilayer's steps up to 1.7 GPa (arXiv:2609.30491; 5 values, mostly too high; 13% in changes between like cases, with 10 of 10 the right way; mark met); 6% for the splittings at K between the layers of WSe₂ (2 values; 36% in changes between like cases, with 1 of 1 the right way; mark met); 7% for bilayers' shear modes (10 values, mostly too low; 29% in changes between like cases, with 4 of 4 the right way; mark met); 6% for their breathing modes (7 values, mostly too low; 48% in changes between like cases, with 5 of 5 the right way; mark met); 51% for a shear wall's width in WS₂ (Weston et al., arXiv:1911.12664, who don't define it; 1 value, too high; mark missed); 0.3% for hexagonal layers' lattice constants, against their bulk crystals' (11 values, mostly too high; 2.2% in changes between like cases, with 53 of 53 the right way; mark met); 1.6% for the distances between layers' middles, against their bulk crystals' (13 values, mostly too high; 3.4% in changes between like cases, with 67 of 67 the right way; mark met). The marks are our own, and were set beforehand.", "Barriers and binding energies weren't checked against measurements. In an early sample of these bilayers, the bridge's energy differs from the RPA's by 6% (40 cases, and 30% at worst) in r²SCAN+rVV10, and by 77% (40 cases, mostly above, and 124% at worst) in HSE06-D3(BJ). Neither the RPA nor HSE06-D3(BJ) has its own spacings, on which that energy depends steeply.", "The LDA has no long-range dispersion. Its binding energies in an early sample of bilayers differ from r²SCAN+rVV10's by 34% (144 cases, mostly below, and 50% at worst).", "In an early sample, Quantum ESPRESSO differs from VASP by 7% (47 cases, mostly below, and at worst −9.9 against +1.9 mV) in the step, and 11% (56 cases, mostly below, and 18% at worst) in the bridge's energy. Each such percentage is the sum of the differences' sizes over the sum of the values'. A later case can differ by more than the sample's worst.", "A Janus layer's own step differs between the codes through Quantum ESPRESSO's potentials, which were made for PBE. In one MoSSe layer its step is 11% under VASP's with PseudoDojo's and 5% over with SG15's, while harder potentials move VASP's by under 2%.", "Band edges and gaps weren't checked against measurements. These methods' gaps, HSE06's included, are usually under a free layer's quasiparticle gap."], "layers_from_the_bottom": [{"layer": "ZrS₂", "structure": "octahedral (T)", "r²SCAN+rVV10": {"own_lattice_constant_A": 3.677, "strain_percent": 0.49, "size_of_its_own_step_V": 0.0}}, {"layer": "CdI₂-type ZnBr₂", "structure": "octahedral (T)", "r²SCAN+rVV10": {"own_lattice_constant_A": 3.724, "strain_percent": -0.79, "size_of_its_own_step_V": 0.0}}], "symmetry": "The two hollow stackings aren't related by symmetry, so they can differ in energy, and their dipoles needn't be opposite.", "lattice_constant_A": {"r²SCAN+rVV10": 3.695, "rev-vdW-DF2": 3.691, "optB86b-vdW": 3.684, "LDA": 3.625}, "binding_energy_in_the_lower_hollow_meV_per_A2": {"r²SCAN+rVV10": 14.66, "LDA": 9.81}, "stackings": {"first hollow": {"sites": "AbC AbC", "spacing_A": {"r²SCAN+rVV10": 3.147, "rev-vdW-DF2": 3.089, "optB86b-vdW": 3.092, "LDA": 2.953}, "potential's_step_mV": {"r²SCAN+rVV10": 85.7, "rev-vdW-DF2": 95.4, "optB86b-vdW": 96.9, "LDA": 133.3, "HSE06-D3(BJ)": 58.3}, "upward_force_left_on_the_upper_layer_eV_per_A_per_cell": {"HSE06-D3(BJ)": -0.068}, "electrons_moved_up_1e12_per_cm2": {"r²SCAN+rVV10": [-2.3]}, "shear_mode_of_rigid_layers_per_cm": {"r²SCAN+rVV10": 16.5, "rev-vdW-DF2": 16.7, "optB86b-vdW": 16.8, "LDA": 17.7}, "breathing_mode_of_rigid_layers_per_cm": {"r²SCAN+rVV10": 33.7, "rev-vdW-DF2": 34.3, "optB86b-vdW": 34.3, "LDA": 36.1}, "gap_eV": {"r²SCAN+rVV10": 1.583, "rev-vdW-DF2": 1.204, "rev-vdW-DF2 with spin–orbit coupling": 1.159, "optB86b-vdW": 1.197, "LDA": 1.0, "HSE06": 2.081}, "valence_and_conduction_edges_against_the_vacuum_above_eV": {"r²SCAN+rVV10": [-6.765, -5.182], "rev-vdW-DF2": [-6.564, -5.361], "rev-vdW-DF2 with spin–orbit coupling": [-6.519, -5.36], "optB86b-vdW": [-6.524, -5.326], "LDA": [-6.415, -5.415], "HSE06": [-7.094, -5.013]}, "their_places": {"r²SCAN+rVV10": ["Γ, with 100% and 0% on the layers from the bottom", "M, with 99% and 1% on the layers from the bottom"], "rev-vdW-DF2 with spin–orbit coupling": ["Γ, with 99% and 1% on the layers from the bottom", "M, with 99% and 1% on the layers from the bottom"], "HSE06": ["Γ, with 100% and 0% on the layers from the bottom", "M, with 100% and 0% on the layers from the bottom"]}}, "second hollow": {"sites": "AbC BcA", "energy_over_the_first_hollow_meV_per_cell": {"r²SCAN+rVV10": 9.14, "optB86b-vdW": 11.92, "LDA": 16.38, "HSE06-D3(BJ)": 13.56}, "spacing_A": {"r²SCAN+rVV10": 3.215, "rev-vdW-DF2": 3.165, "optB86b-vdW": 3.166, "LDA": 3.06}, "potential's_step_mV": {"r²SCAN+rVV10": 55.9, "rev-vdW-DF2": 58.2, "optB86b-vdW": 58.5, "LDA": 69.2, "HSE06-D3(BJ)": 38.4}, "upward_force_left_on_the_upper_layer_eV_per_A_per_cell": {"HSE06-D3(BJ)": -0.065}, "electrons_moved_up_1e12_per_cm2": {"r²SCAN+rVV10": [-1.65]}, "shear_mode_of_rigid_layers_per_cm": {"r²SCAN+rVV10": 13.4, "rev-vdW-DF2": 12.9, "optB86b-vdW": 13.1, "LDA": 11.9}, "breathing_mode_of_rigid_layers_per_cm": {"r²SCAN+rVV10": 33.0, "rev-vdW-DF2": 33.6, "optB86b-vdW": 33.8, "LDA": 33.7}, "gap_eV": {"r²SCAN+rVV10": 1.577, "rev-vdW-DF2": 1.198, "rev-vdW-DF2 with spin–orbit coupling": 1.154, "optB86b-vdW": 1.192, "LDA": 0.992, "HSE06": 2.076}, "valence_and_conduction_edges_against_the_vacuum_above_eV": {"r²SCAN+rVV10": [-6.785, -5.208], "rev-vdW-DF2": [-6.591, -5.393], "rev-vdW-DF2 with spin–orbit coupling": [-6.545, -5.392], "optB86b-vdW": [-6.552, -5.36], "LDA": [-6.462, -5.47], "HSE06": [-7.106, -5.03]}, "their_places": {"r²SCAN+rVV10": ["Γ, with 100% and 0% on the layers from the bottom", "M, with 100% and 0% on the layers from the bottom"], "rev-vdW-DF2 with spin–orbit coupling": ["Γ, with 99% and 1% on the layers from the bottom", "M, with 99% and 1% on the layers from the bottom"], "HSE06": ["Γ, with 100% and 0% on the layers from the bottom", "M, with 100% and 0% on the layers from the bottom"]}}, "bridge": {"sites": "midway between the hollows", "energy_over_the_first_hollow_meV_per_cell": {"r²SCAN+rVV10": 15.84, "LDA": 18.64, "HSE06-D3(BJ)": 22.51}, "spacing_A": {"r²SCAN+rVV10": 3.273, "LDA": 3.098}, "potential's_step_mV": {"r²SCAN+rVV10": 80.2, "LDA": 129.2, "HSE06-D3(BJ)": 55.7}, "upward_force_left_on_the_upper_layer_eV_per_A_per_cell": {"HSE06-D3(BJ)": -0.066}}, "eclipsed": {"sites": "AbC CaB", "energy_over_the_first_hollow_meV_per_cell": {"r²SCAN+rVV10": 62.01, "optB86b-vdW": 64.04, "LDA": 54.38, "HSE06-D3(BJ)": 87.33}, "spacing_A": {"r²SCAN+rVV10": 3.715, "rev-vdW-DF2": 3.635, "optB86b-vdW": 3.631, "LDA": 3.541}, "potential's_step_mV": {"r²SCAN+rVV10": 98.3, "rev-vdW-DF2": 133.4, "optB86b-vdW": 133.8, "LDA": 183.5, "HSE06-D3(BJ)": 69.5}, "upward_force_left_on_the_upper_layer_eV_per_A_per_cell": {"HSE06-D3(BJ)": -0.061}}}, "sliding_between_the_hollows": {"change_in_the_step_from_the_first_to_the_second_mV": {"r²SCAN+rVV10": -29.8, "rev-vdW-DF2": -37.2, "optB86b-vdW": -38.5, "LDA": -64.1, "HSE06-D3(BJ)": -19.9}, "half_the_change_in_polarisation_pC_per_m": {"r²SCAN+rVV10": 0.132, "rev-vdW-DF2": 0.164, "optB86b-vdW": 0.17, "LDA": 0.284, "HSE06-D3(BJ)": 0.088}, "methods_agree_on_that_change's_sign": "yes", "methods_agree_on_the_lower_hollow": "yes", "barrier_from_the_lower_hollow_meV_per_cell": {"r²SCAN+rVV10": 16.26, "LDA": 20.16}, "barrier_from_the_lower_hollow_meV_per_A2": {"r²SCAN+rVV10": 1.376, "LDA": 1.771}, "barrier_from_the_higher_hollow_meV_per_cell": {"r²SCAN+rVV10": 7.12, "LDA": 3.78}, "largest_shear_stress_out_of_the_lower_hollow_MPa": {"r²SCAN+rVV10": 294.0, "optB86b-vdW": 314.0, "LDA": 349.0}}, "r²SCAN+rVV10_along_the_long_diagonal": {"shift_from_the_eclipsed_stacking_A": [0.0, 1.067, 2.133, 2.666, 3.2, 3.733, 4.266, 5.333], "energy_meV_per_cell": [62.01, 38.7, 0.0, 7.96, 15.84, 13.87, 9.14, 40.25], "spacing_A": [3.715, 3.47, 3.147, 3.208, 3.273, 3.258, 3.215, 3.486], "potential's_step_mV": [98.3, 100.7, 85.7, 86.9, 80.2, 65.9, 55.9, 91.7]}, "r²SCAN+rVV10_structure_in_the_first_hollow": {"cell_A": [[3.1996, -1.8473, 0.0], [3.1996, 1.8473, 0.0], [0.0, 0.0, 24.0]], "fractional_positions": {"S": "0.0000 0.0000 0.3126; 0.6667 0.6667 0.4321", "Zr": "0.3333 0.3333 0.3723", "Br": "0.0000 0.0000 0.5632; 0.6667 0.6667 0.6874", "Zn": "0.3333 0.3333 0.6253"}}, "run_times": ["r²SCAN+rVV10 relaxation in VASP, 12 runs (3 atoms): 58 to 543 s each on 8 vCPUs (AMD EPYC, Intel Xeon).", "r²SCAN+rVV10 relaxation in VASP, 8 runs (6 atoms): 169 to 1,197 s each on 16 vCPUs (AMD EPYC, Intel Xeon).", "r²SCAN+rVV10 single point and bands in VASP, 2 runs (6 atoms): 321 to 362 s each on 16 vCPUs (AMD EPYC).", "r²SCAN+rVV10 single points in VASP, 2 runs (6 atoms): 596 to 773 s each on 16 vCPUs (AMD EPYC).", "rev-vdW-DF2 relaxation in VASP, 13 runs (3 to 6 atoms): 42 to 366 s each on 8 vCPUs (AMD EPYC, Intel Xeon).", "rev-vdW-DF2 relaxation in VASP, 5 runs (6 atoms): 303 to 497 s each on 16 vCPUs (AMD EPYC, Intel Xeon).", "rev-vdW-DF2 single point and bands in VASP, 2 runs (6 atoms): 140 to 236 s each on 16 vCPUs (AMD EPYC, Intel Xeon).", "rev-vdW-DF2 single point and bands with spin–orbit coupling in VASP, 2 runs (6 atoms): 703 to 1,456 s each on 32 vCPUs (AMD EPYC).", "rev-vdW-DF2 single points in VASP, 2 runs (6 atoms): 514 to 639 s each on 8 vCPUs (AMD EPYC).", "optB86b-vdW relaxation in VASP, 13 runs (3 to 6 atoms): 54 to 341 s each on 8 vCPUs (AMD EPYC, Intel Xeon).", "optB86b-vdW relaxation in VASP, 5 runs (6 atoms): 373 to 501 s each on 16 vCPUs (AMD EPYC, Intel Xeon).", "optB86b-vdW single point and bands in VASP, 2 runs (6 atoms): 149 to 278 s each on 16 vCPUs (AMD EPYC).", "optB86b-vdW single points in VASP, 2 runs (6 atoms): 498 to 776 s each on 8 vCPUs (AMD EPYC).", "LDA relaxation in VASP, 13 runs (3 to 6 atoms): 26 to 202 s each on 8 vCPUs (AMD EPYC, Intel Xeon).", "LDA relaxation in VASP, 5 runs (6 atoms): 310 to 630 s each on 16 vCPUs (AMD EPYC, Intel Xeon).", "LDA single point and bands in VASP, 2 runs (6 atoms): 125 to 169 s each on 16 vCPUs (AMD EPYC).", "LDA single points in VASP, 2 runs (6 atoms): 408 to 523 s each on 8 vCPUs (AMD EPYC).", "HSE06-D3(BJ) single point in VASP, 4 runs (6 atoms): 1,286 to 2,636 s each on 32 vCPUs (AMD EPYC, Intel Xeon).", "r²SCAN+rVV10 single points with spin in VASP, 2 runs (6 atoms): 442 to 561 s each on 16 vCPUs (AMD EPYC).", "r²SCAN+rVV10 single points of the layers, together and alone, in VASP, 2 runs (6 atoms): 215 to 699 s each on 16 vCPUs (AMD EPYC, Intel Xeon).", "r²SCAN+rVV10 relaxation in VASP (6 atoms): 471 s on 32 vCPUs (Intel Xeon)."]}